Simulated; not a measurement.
{"formula": "WPd9Zn2", "space_group": "P4/mmm", "property": "orbital make-up of the electronic states", "method": {"name": "r²SCAN, with Löwdin's projections of the states", "program": "our DFT code", "known_error": "In our tests on 61 crystals, our DFT code and VASP agreed within 0.05 eV on a centre and 1 point on a share nine times in ten, but another choice of orbitals often changes a share by 10 to 60% of itself, and typically moves a centre by 0.1 eV, or by 0.3 for an early metal's d and 0.7 for a metal's p."}, "notes": ["Our DFT code projects the states on free atoms' orbitals, made orthogonal by Löwdin's method, and our own script averages over energy, so counts and shares are approximate.", "A shell's centre is the mean energy of the middle 80% of its filled states, over all its element's atoms, and its marks are the means around their 10% and 90% points. Its count includes its share of the bonds, so a formally empty shell has one too.", "In our tests against measurement (in arXiv:1505.05245 and arXiv:2007.11150), r²SCAN put the d states of Zn and Cd 1.6 to 3.2 eV too high.", "Energies are from the Fermi level, and states are counted down to −12 eV, or −17 for W 5d and Zn 3d. A shell may have gaps between its marks, so its centre is a mean and needn't be a level. Weight in a distant band can pull a mark far out, and the centre too.", "Densities of states are of both spins, and are converged to about 5%, except beside narrow peaks and in dips. Those at the Fermi level are averaged over about 0.1 eV, so beside a steep edge they take in its tail.", "The rest of the states lies in shells that aren't named, such as most elements' outer s, or in no orbital, as between the atoms. Most metals' empty p shells aren't projected on, so their neighbours' counts and shares take in part of that weight.", "These states are calculated without spin–orbit coupling, which would split W 5d."], "structure": {"cell": {"a": 3.879, "c": 11.692}, "sites": [["W", "1a", 0, 0, 0], ["Pd", "1c", 0.5, 0.5, 0], ["Pd", "2e", 0, 0.5, 0.5], ["Pd", "2h", 0.5, 0.5, 0.3303], ["Pd", "4i", 0, 0.5, 0.1618], ["Zn", "2g", 0, 0, 0.3405]], "relaxed_in": "r²SCAN", "starting_structure": "a calculated one from the Alexandria database"}, "values": {"filled_shells": {"W 5d": {"electrons_per_atom": 4.7, "centre_eV": -3.52, "lower_mark_eV": -5.7, "upper_mark_eV": -0.6}, "Pd 4d": {"electrons_per_atom": 9.3, "centre_eV": -2.9, "lower_mark_eV": -5.2, "upper_mark_eV": -0.9}, "Zn 3d": {"electrons_per_atom": 10.0, "centre_eV": -6.87, "lower_mark_eV": -7.0, "upper_mark_eV": -6.2}}, "states_at_the_fermi_level_per_eV_per_atom": 0.58, "mean_states_per_eV_per_atom_in_ranges_from_the_fermi_level": {"−1.5 to 0 eV": 1.15, "−0.3 to 0 eV": 0.86, "0 to 0.3 eV": 0.39, "0 to 1.5 eV": 0.52}, "shares_at_the_fermi_level_percent": {"Pd 4d": 70, "W 5d": 12, "the rest": 18}, "states_at_the_fermi_level_per_eV_per_atom_of_its_element": {"W 5d": 0.82, "Pd 4d": 0.54, "Zn 3d": 0.01}}, "ground_state": {"method": "r²SCAN", "program": "our DFT code", "energy_above_hull_meV_per_atom": 35, "magnetic_order": "none"}, "notes_on_the_results": {"notes": ["Within 1.5 eV of the Fermi level the density of states, per eV and atom and averaged over about 0.1 eV, is highest (1.65) at −1.35 eV. Within 1.5 eV of the Fermi level it is lowest (0.36) at +0.15 eV."]}, "run_times": {"this_property": ["Our DFT code, r²SCAN single point with density of states (12 atoms, 243 k-points, 1,734-point k-mesh for the density of states): 25 s on 16 vCPUs (AMD EPYC)."]}}